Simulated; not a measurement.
{"formula": "SrZn2SnGe", "space_group": "I4mm", "property": "plasma frequency and Fermi velocity", "method": {"name": "r²SCAN", "program": "The DFT code and BoltzTraP2 26.3.1", "known_error": "In our tests on 28 metals, its plasma frequencies missed the measured ones by 13% in the median and were mostly too high, most of all in the magnets Fe and FeSn, at 1.7 and 2.6 times the measured."}, "notes": ["BoltzTraP2 interpolated the bands from 8395 irreducible k-points. The sums over the Fermi surface are at 300 K, without spin–orbit coupling. The plasma frequency is Drude's, unscreened. All electrons are taken to have one mean free path λ, which isn't calculated. Correlations that make electrons heavier are left out."], "values": {"plasma_frequency_eV": 3.73, "rms_fermi_velocity_1e5_m_per_s": 7.68, "resistivity_times_mean_free_path_1e-16_ohm_m2": 29.2, "lowest_plasma_frequency_eV": 2.87, "highest_plasma_frequency_eV": 4.1, "resistivity_times_mean_free_path_along_best_axis_1e-16_ohm_m2": 25.6, "resistivity_times_mean_free_path_along_worst_axis_1e-16_ohm_m2": 40.7}, "structure": {"cell": {"a": 4.534, "c": 10.942}, "sites": [["Sr", "2a", 0, 0, 0], ["Zn", "4b", 0, 0.5, 0.2373], ["Sn", "2a", 0, 0, 0.3732], ["Ge", "2a", 0, 0, 0.6196]], "relaxed_in": "r²SCAN", "starting_structure": "a calculated one from the Open Quantum Materials Database"}, "ground_state": {"method": "r²SCAN", "program": "dft", "energy_above_hull_meV_per_atom": 33, "magnetic_order": "none"}, "notes_on_the_results": {"notes": ["The plasma frequency is 4.10 eV in the ab plane and 2.87 along c, with a root mean square of 3.73. On their own k-mesh, these sums have 0.20 states per eV and atom at the Fermi level.", "The resistivity times λ is 25.6 × 10⁻¹⁶ Ω m² in the ab plane and 40.7 along c, with a harmonic mean of 29.2."]}, "run_times": {"this_property": ["r²SCAN single point with band energies, 7 runs (5 atoms, 400 k-points): from 14 s (bands at 66 k-points) to 40 s (bands at 320 k-points) on 4 vCPUs (AMD EPYC), summing to 3.5 min.", "r²SCAN single point with band energies, 6 runs (5 atoms, 400 k-points): from 9 s (bands at 399 k-points) to 34 s (bands at 2,798 k-points) on 16 vCPUs (AMD EPYC), summing to 2.6 min.", "BoltzTraP2, band interpolation and Boltzmann transport, 5 runs (5 atoms, 4 bands): from 8 s (66 irreducible k-points) to 86 s (2,767 irreducible k-points) on 4 vCPUs (AMD EPYC), summing to 2.3 min.", "BoltzTraP2, band interpolation and Boltzmann transport (5 atoms, 4 bands, 8,395 irreducible k-points): 6.0 min on 32 vCPUs (AMD EPYC).", "Together these used 4.3 vCPU-hours."]}}